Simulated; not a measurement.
{"formula": "NaLiTlSb", "space_group": "F-43m", "property": "refractive index and optical absorption", "method": {"name": "r²SCAN with spin–orbit coupling, by independent particles, with the shift that would give HSE06's gap without the coupling, and without excitons, local fields or phonons", "program": "dft", "known_error": "In our tests it missed 15 measured gaps of compounds of Tl, Pb or Bi by 0.4 eV on average, mostly too low, and eight refractive indices were 4% too high."}, "notes": ["Each transition is smeared by 0.1 eV, which limits how well an onset is placed.", "The remaining notes are on the crystal's structure and ground state.", "The ground state's two gaps alone don't show whether spin–orbit coupling has inverted the bands.", "With spin–orbit coupling a gap in r²SCAN is usually too narrow, unless the bands are inverted, so it needn't be nearer the real one than the gap without."], "caution": "Some of these results are doubtful; see the notes after them.", "values": {"refractive_index_at_long_wavelengths": 6.54, "electronic_permittivity": 42.8, "refractive_index_at_589_nm": 2.29, "abbe_number": null, "onset_of_direct_absorption_at_1_per_μm_eV": 0.33, "onset_above_band_gap_eV": 0.11, "onset_of_direct_absorption_at_10_per_μm_eV": 0.74, "direct_absorption_at_589_nm_per_μm": 97, "efficiency_of_an_ideal_solar_cell_0.5_μm_thick_by_direct_absorption_percent": 2.0}, "structure": {"cell": {"a": 7.31}, "sites": [["Na", "4a", 0, 0, 0], ["Li", "4b", 0.5, 0.5, 0.5], ["Tl", "4c", 0.25, 0.25, 0.25], ["Sb", "4d", 0.75, 0.75, 0.75]], "relaxed_in": "r²SCAN", "starting_structure": "a calculated one from the Alexandria database"}, "ground_state": {"method": "r²SCAN", "program": "dft", "energy_above_hull_meV_per_atom": 41, "magnetic_order": "none"}, "notes_on_the_results": {"notes": ["Every transition is moved up by 0.01 eV, which without the coupling would make the least direct gap 0.71 eV, as in HSE06. The coupling narrows r²SCAN's least direct gap by 0.49 eV, to 0.21 eV, which the shift makes 0.22 eV. It narrows r²SCAN's band gap by 0.49 eV, and the same change turns the 0.71 eV in HSE06 into 0.22 eV.", "Up to 7 eV, the mean ε₂, smoothed by 0.1 eV, has peaks of 78 at 1.4 eV and 7.3 at 4.9 eV.", "Light of 589 nm lies above the direct gap, so the index there is the real part of a complex one, which we haven't tested and which can change fast with the wavelength. The index doesn't rise from 656 nm to 486, where it is 2.49 and 1.43, so it has no Abbe number.", "Sunlight (AM1.5G) offers 69.0 mA/cm² above the band gap of 0.22 eV, of which a film 500 nm thick on a mirror, with no reflection at its front, absorbs 68.1. With only the radiative loss of a perfect absorber with that gap, a film's efficiency would be 2.0%.", "Without the coupling, by the same functional and shift, absorption would reach 1 per μm at 0.88 eV, which is 0.17 eV above its band gap of 0.71 eV; at 589 nm the absorption would be 121 per μm and the index 2.19; a film's efficiency would be 21.5%.", "The remaining notes are on the crystal's structure and ground state.", "Without spin–orbit coupling, a narrow gap in r²SCAN of a compound of Sb, Te, Hg or Tl can be too wide as well as too narrow."]}, "run_times": {"this_property": ["r²SCAN single point (4 atoms, 5×5×5 k-mesh): 5 s on 4 vCPUs (Intel Xeon).", "HSE06 single point with band energies (4 atoms, 6×6×6 k-mesh, bands at 2 k-points): 14 s on 16 vCPUs (Intel Xeon).", "r²SCAN+SOC single point with band energies (4 atoms, 6×6×6 k-mesh, with a search for the band edges over many further k-points): 3 s on 16 vCPUs (AMD EPYC).", "r²SCAN+SOC ground state and band symmetries (4 atoms, 6×6×6 k-mesh): 9 s on 16 vCPUs (Intel Xeon).", "r²SCAN+SOC single point with independent-particle optics (4 atoms, 7×7×7 k-mesh, 35×35×35 k-mesh for the optics, 78 bands): 1.9 min on 16 vCPUs (Intel Xeon).", "r²SCAN single point with independent-particle optics (4 atoms, 7×7×7 k-mesh, 35×35×35 k-mesh for the optics, 39 bands): 35 s on 16 vCPUs (Intel Xeon).", "r²SCAN single point with independent-particle optics (4 atoms, 7×7×7 k-mesh, 39 bands, k·p interpolation between the k-points): 27 s on 4 vCPUs (Intel Xeon).", "Together these used 49 vCPU-minutes."]}}